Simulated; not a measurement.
{"material": "MoNi₃ on 4H-SiC(0001)", "family": "contacts to silicon carbide", "design": {"semiconductor": "4H-SiC", "face": "(0001)", "contact": "MoNi3"}, "name": "MoNi₃ on 4H-SiC(0001)", "semiconductor": "4H-SiC", "semiconductor_face": "(0001)", "contact": "MoNi3", "contact_structure": "relaxed from COD 1522820", "contact_space_group": "Pmmn", "spin": "none, so any magnetic order is left out", "terminating_element": null, "segregated_element": null, "method": "Periodic cells of alternating semiconductor and contact, each with two interfaces and its own orientation of the contact, which takes the strain. The learned potential PET-MAD chose each cell's endings and arrangement. Our DFT code then relaxed all but the semiconductor's middle in r²SCAN (PAW, 480 eV). A barrier joins r²SCAN's Fermi level to the bulk's HSE06 band edges through the electrostatic potential in that middle, with spin–orbit coupling in the valence edge. It is the named face's, and the interface energy is the mean of that face's and the opposite one's. The interface energy is against the bulk semiconductor and the strained contact, whose strain energy is the learned potential's, at the chemical potentials given, and against the pure element for any added atoms. A relaxation has settled once its forces are under 0.12 eV/Å and the next step promises under 0.03 eV, or once they are under 0.35 eV/Å and two steps have gained under 0.03 eV.", "check_against_measurements": {"summary": "This method failed its comparison with measurements on such contacts. Against 8 published barriers of cleanly laid or reacted contacts on bare 6H-SiC, it was 0.39 eV off (root mean square), and 0.18 eV too high on average. Seven more, on oxygen-covered 3C-SiC, were 0.71 eV too low. Over all 15, the difference between two contacts was 0.51 eV off, which is worse than the 0.41 eV of predicting none, and had the right sign in only 12 of 23 pairs that differ by 0.2 eV or more. Most compounds, and interface energies, are unchecked. The calculated gaps are 0.11 to 0.14 eV under the measured ones in Hara's thesis (Kyoto University). So these values are this method's, and aren't known to be a real contact's.", "properties": {}}, "notes": ["on this polar face the barrier is rough, as the potential's slope in the semiconductor's middle is followed in a straight line to the face", "every interface is clean and at 0 K; the search lets the outer 3 to 4 Å of each crystal mix, which for a reactive metal can take up most or all of the contact, as that may be only 11 Å thick", "the search is short and can miss the lowest arrangement, and the barriers have no image lowering or band bending", "the k-mesh is shifted to leave out the zone's centre, so states at a band's very edge aren't sampled; a negative barrier means that the Fermi level lies in the band, and its size is rough", "VASP supplied the band edges' small steps from the k-mesh to the true extrema, and the spin–orbit shift", "the search could add or remove outer atoms, so the element that meets the contact needn't be the one that usually ends this face"], "electron_barrier_eV": 1.52, "hole_barrier_eV": 1.61, "hse06_band_gap_eV": 3.14, "interface_energy_J_per_m2": 1.58, "values_are": "means over the cells", "cells_without_a_result": 0, "barrier_standard_error_eV": 0.19, "barrier_standard_error_is": "from the 0.27 eV by which such a contact's cells usually scatter", "chemical_potentials_against_the_elements_eV": {"Si": -0.36, "C": -0.36, "Mo": -0.11, "Ni": -0.04}, "cells": [{"contact_face": "(011)", "contact_strains_percent": [5.9, -3.1], "area_angstrom2": 57.4, "formula": "C56Mo16Ni53Si63", "electron_barrier_eV": 1.53, "hole_barrier_eV": 1.61, "interface_energy_J_per_m2": 1.55, "rough_electron_barrier_at_the_opposite_face_eV": 1.22, "k_mesh": [4, 4, 1], "largest_force_eV_per_angstrom": 0.08, "relaxation_settled": true, "thickest_mixed_layer_angstrom": 0.0, "contact_atoms": 69, "contact_atoms_over_3.6_angstrom_from_the_semiconductors": 44, "structure_from_the_learned_potential": {"lattice_angstrom": [[-1.538, 7.991, 0.0], [-6.152, -5.327, 0.0], [2.457, 1.112, 35.983]], "species": ["Ni", "Ni", "Ni", "Ni", "Mo", "Mo", "Ni", "Mo", "Mo", "Ni", "Ni", "Ni", "Ni", "Ni", "Ni", "Ni", "Si", "Si", "Si", "Si", "Si", "Si", "Si", "C", "C", "C", "C", "C", "C", "C", "Si", "Si", "Si", "Si", "Si", "Si", "Si", "C", "C", "C", "C", "C", "C", "C", "Si", "Si", "Si", "Si", "Si", "Si", "Si", "C", "C", "C", "C", "C", "C", "C", "Si", "Si", "Si", "Si", "Si", "Si", "Si", "C", "C", "C", "C", "C", "C", "C", "Si", "Si", "Si", "Si", "Si", "Si", "Si", "C", "C", "C", "C", "C", "C", "C", "Si", "Si", "Si", "Si", "Si", "Si", "Si", "C", "C", "C", "C", "C", "C", "C", "Si", "Si", "Si", "Si", "Si", "Si", "Si", "C", "C", "C", "C", "C", "C", "C", "Si", "Si", "Si", "Si", "Si", "Si", "Si", "C", "C", "C", "C", "C", "C", "C", "Si", "Si", "Si", "Si", "Si", "Si", "Si", "Ni", "Ni", "Ni", "Ni", "Ni", "Ni", "Ni", "Ni", "Ni", "Mo", "Mo", "Mo", "Mo", "Ni", "Ni", "Ni", "Ni", "Ni", "Ni", "Ni", "Ni", "Ni", "Ni", "Ni", "Ni", "Mo", "Mo", "Mo", "Mo", "Ni", "Ni", "Ni", "Ni", "Ni", "Ni", "Ni", "Ni", "Ni", "Ni", "Ni", "Ni", "Mo", "Mo", "Mo", "Mo", "Ni", "Ni", "Ni", "Ni", "Ni", "Ni", "Ni", "Ni"], "cartesian_positions_angstrom": [[-1.758, 0.575, -13.747], [-4.928, -1.993, -13.584], [-5.438, 1.582, -13.063], [-2.248, 4.346, -13.044], [-1.765, 6.768, -12.833], [-4.765, 4.017, -12.75], [-3.055, 1.991, -12.468], [-0.702, 2.512, -12.137], [-3.71, -0.304, -12.15], [-6.286, -0.425, -11.774], [-3.711, 5.902, -11.321], [-6.665, 3.144, -11.258], [-1.49, 0.387, -11.168], [-4.664, -2.37, -11.053], [-2.903, 3.641, -10.893], [-4.712, 1.731, -10.808], [-4.786, 4.236, -9.912], [-4.884, -0.462, -9.84], [-2.77, 1.719, -9.806], [-6.192, -3.589, -9.781], [-1.468, 4.759, -9.741], [-2.698, 6.899, -9.64], [-6.458, 1.605, -9.582], [-4.65, 4.409, -7.963], [-4.634, -0.835, -7.944], [-3.022, 1.754, -7.896], [-6.156, -3.553, -7.884], [-1.527, 4.457, -7.85], [-1.521, -0.912, -7.817], [-6.176, 1.772, -7.749], [-3.104, -1.786, -7.328], [-3.076, 3.548, -7.305], [-6.149, -1.76, -7.266], [-4.594, 0.909, -7.24], [-6.156, 3.555, -7.23], [-1.526, 0.874, -7.217], [-1.539, 6.195, -7.132], [-1.53, 0.887, -5.339], [-3.082, 3.552, -5.387], [-6.148, -1.776, -5.367], [-1.543, 6.208, -5.285], [-3.088, -1.78, -5.4], [-4.601, 0.89, -5.35], [-6.152, 3.557, -5.346], [-6.146, -3.548, -4.717], [-1.542, 4.426, -4.717], [-4.611, -0.889, -4.731], [-6.145, 1.776, -4.712], [-1.552, -0.893, -4.717], [-3.073, 1.781, -4.723], [-4.613, 4.443, -4.734], [-6.152, -3.552, -2.836], [-1.538, 4.44, -2.836], [-4.614, -0.888, -2.836], [-6.152, 1.776, -2.836], [-1.538, -0.888, -2.836], [-3.076, 1.776, -2.836], [-4.614, 4.44, -2.836], [-4.614, -2.664, -2.205], [-6.152, 0.0, -2.205], [-3.076, 0.0, -2.205], [-4.614, 2.664, -2.205], [0.0, 0.0, -2.205], [-1.538, 2.664, -2.205], [-3.076, 5.327, -2.205], [-4.614, -2.664, -0.312], [-6.152, 0.0, -0.312], [-3.076, 0.0, -0.312], [-4.614, 2.664, -0.312], [0.0, 0.0, -0.312], [-1.538, 2.664, -0.312], [-3.076, 5.327, -0.312], [-6.152, -3.552, 0.312], [-1.538, 4.44, 0.312], [-4.614, -0.888, 0.312], [-6.152, 1.776, 0.312], [-1.538, -0.888, 0.312], [-3.076, 1.776, 0.312], [-4.614, 4.44, 0.312], [-6.152, -3.552, 2.199], [-1.538, 4.44, 2.199], [-4.614, -0.888, 2.199], [-6.152, 1.776, 2.199], [-1.538, -0.888, 2.199], [-3.076, 1.776, 2.199], [-4.614, 4.44, 2.199], [-1.538, 0.888, 2.83], [-3.076, 3.552, 2.83], [-6.152, -1.776, 2.83], [-1.538, 6.215, 2.83], [-3.076, -1.776, 2.83], [-4.614, 0.888, 2.83], [-6.152, 3.552, 2.83], [-1.538, 0.888, 4.73], [-3.079, 3.553, 4.729], [-6.154, -1.772, 4.723], [-1.534, 6.218, 4.727], [-3.074, -1.78, 4.725], [-4.612, 0.887, 4.725], [-6.147, 3.558, 4.728], [-6.15, -3.545, 5.344], [-1.544, 4.441, 5.351], [-4.611, -0.893, 5.343], [-6.144, 1.783, 5.346], [-1.538, -0.893, 5.346], [-3.08, 1.778, 5.351], [-4.61, 4.442, 5.367], [-4.608, -0.9, 7.228], [-6.15, -3.541, 7.227], [-1.539, -0.898, 7.232], [-6.141, 1.791, 7.237], [-1.547, 4.441, 7.244], [-3.084, 1.775, 7.244], [-4.607, 4.445, 7.278], [-6.144, -0.001, 7.815], [-0.014, 0.015, 7.834], [-3.072, -0.006, 7.858], [-1.542, 2.651, 7.867], [-4.602, 2.675, 7.906], [-4.619, -2.67, 7.901], [-3.071, 5.335, 7.916], [-6.141, -0.011, 9.671], [-0.034, 0.032, 9.702], [-3.068, -0.017, 9.737], [-1.549, 2.616, 9.757], [-4.627, -2.669, 9.826], [-4.592, 2.676, 9.834], [-3.078, 5.326, 9.837], [-6.23, 1.798, 10.225], [-1.47, 4.36, 10.327], [-4.587, -0.868, 10.376], [-1.523, -0.809, 10.47], [-3.058, 1.708, 10.511], [-6.178, -3.568, 10.513], [-4.634, 4.475, 10.549], [-6.139, 0.199, 11.77], [-2.647, 5.401, 11.879], [-5.158, 2.666, 11.921], [-1.418, 1.029, 12.358], [-4.577, -1.574, 12.546], [-3.852, 0.79, 12.599], [-0.944, 3.494, 12.594], [-7.464, 1.821, 13.117], [-4.499, 4.566, 13.202], [-5.392, -3.751, 13.297], [-2.314, -1.018, 13.386], [-2.804, 2.567, 13.899], [-5.847, -0.1, 14.114], [-2.234, 5.048, 14.197], [-5.32, 2.396, 14.235], [-1.092, 0.649, 14.836], [-4.182, -2.023, 14.918], [-6.687, -2.26, 15.014], [-3.595, 0.424, 15.065], [-4.068, 4.068, 15.61], [-7.182, 1.444, 15.604], [-5.041, -4.134, 15.816], [-1.964, -1.469, 15.83], [-5.445, -0.563, 16.515], [-2.392, 2.132, 16.401], [-4.911, 1.926, 16.618], [-1.833, 4.598, 16.595], [-3.787, -2.482, 17.33], [-0.72, 0.201, 17.31], [-6.342, -2.652, 17.436], [-3.24, 0.016, 17.472], [-3.672, 3.601, 18.08], [-6.747, 0.95, 18.086], [-6.16, 3.369, 18.302], [-3.093, 6.046, 18.309], [-2.023, 1.704, 18.882], [-5.079, -0.983, 18.917], [-4.51, 1.464, 19.073], [-1.453, 4.154, 19.023], [-3.391, -2.931, 19.763], [-0.319, -0.27, 19.744], [-2.85, -0.44, 19.912], [-5.929, -3.118, 19.848], [-3.299, 3.157, 20.529], [-6.356, 0.503, 20.524], [-5.78, 2.935, 20.732], [-2.739, 5.628, 20.76], [-1.6, 1.247, 21.387], [-4.703, -1.439, 21.379], [-4.09, 0.975, 21.609], [-1.1, 3.75, 21.391], [-1.518, 7.272, 22.179], [-4.552, 4.675, 22.235]]}, "structure_relaxed_in_r2scan": {"lattice_angstrom": [[-1.538, 7.991, 0.0], [-6.152, -5.327, 0.0], [2.479, 1.096, 35.973]], "species": ["Ni", "Ni", "Ni", "Ni", "Mo", "Mo", "Ni", "Mo", "Mo", "Ni", "Ni", "Ni", "Ni", "Ni", "Ni", "Ni", "Si", "Si", "Si", "Si", "Si", "Si", "Si", "C", "C", "C", "C", "C", "C", "C", "Si", "Si", "Si", "Si", "Si", "Si", "Si", "C", "C", "C", "C", "C", "C", "C", "Si", "Si", "Si", "Si", "Si", "Si", "Si", "C", "C", "C", "C", "C", "C", "C", "Si", "Si", "Si", "Si", "Si", "Si", "Si", "C", "C", "C", "C", "C", "C", "C", "Si", "Si", "Si", "Si", "Si", "Si", "Si", "C", "C", "C", "C", "C", "C", "C", "Si", "Si", "Si", "Si", "Si", "Si", "Si", "C", "C", "C", "C", "C", "C", "C", "Si", "Si", "Si", "Si", "Si", "Si", "Si", "C", "C", "C", "C", "C", "C", "C", "Si", "Si", "Si", "Si", "Si", "Si", "Si", "C", "C", "C", "C", "C", "C", "C", "Si", "Si", "Si", "Si", "Si", "Si", "Si", "Ni", "Ni", "Ni", "Ni", "Ni", "Ni", "Ni", "Ni", "Ni", "Mo", "Mo", "Mo", "Mo", "Ni", "Ni", "Ni", "Ni", "Ni", "Ni", "Ni", "Ni", "Ni", "Ni", "Ni", "Ni", "Mo", "Mo", "Mo", "Mo", "Ni", "Ni", "Ni", "Ni", "Ni", "Ni", "Ni", "Ni", "Ni", "Ni", "Ni", "Ni", "Mo", "Mo", "Mo", "Mo", "Ni", "Ni", "Ni", "Ni", "Ni", "Ni", "Ni", "Ni"], "cartesian_positions_angstrom": [[-1.758, 0.577, -13.713], [-4.962, -1.982, -13.546], [-5.453, 1.603, -13.044], [-2.288, 4.374, -13.055], [-1.765, 6.763, -12.84], [-4.778, 4.03, -12.754], [-3.072, 2.013, -12.493], [-0.766, 2.554, -12.09], [-3.724, -0.283, -12.149], [-6.302, -0.417, -11.817], [-3.729, 5.91, -11.304], [-6.66, 3.124, -11.228], [-1.498, 0.372, -11.155], [-4.686, -2.371, -11.047], [-2.856, 3.648, -10.884], [-4.671, 1.772, -10.782], [-4.78, 4.234, -9.92], [-4.921, -0.452, -9.841], [-2.741, 1.734, -9.794], [-6.19, -3.619, -9.77], [-1.422, 4.746, -9.721], [-2.703, 6.882, -9.642], [-6.412, 1.581, -9.572], [-4.648, 4.407, -7.975], [-4.636, -0.833, -7.95], [-3.021, 1.753, -7.889], [-6.162, -3.556, -7.887], [-1.524, 4.461, -7.835], [-1.51, -0.916, -7.82], [-6.177, 1.775, -7.741], [-3.103, -1.786, -7.343], [-3.076, 3.548, -7.308], [-6.147, -1.761, -7.267], [-4.592, 0.906, -7.242], [-6.156, 3.558, -7.237], [-1.527, 0.872, -7.22], [-1.535, 6.197, -7.127], [-1.529, 0.883, -5.336], [-3.083, 3.55, -5.381], [-6.145, -1.779, -5.363], [-1.54, 6.206, -5.28], [-3.086, -1.781, -5.401], [-4.6, 0.889, -5.346], [-6.151, 3.56, -5.345], [-6.146, -3.55, -4.72], [-1.541, 4.423, -4.721], [-4.609, -0.891, -4.735], [-6.142, 1.779, -4.716], [-1.551, -0.894, -4.72], [-3.071, 1.78, -4.726], [-4.612, 4.444, -4.737], [-6.152, -3.552, -2.836], [-1.538, 4.44, -2.836], [-4.614, -0.888, -2.836], [-6.152, 1.776, -2.836], [-1.538, -0.888, -2.836], [-3.076, 1.776, -2.836], [-4.614, 4.44, -2.836], [-4.614, -2.664, -2.205], [-6.152, 0.0, -2.205], [-3.076, 0.0, -2.205], [-4.614, 2.664, -2.205], [0.0, 0.0, -2.205], [-1.538, 2.664, -2.205], [-3.076, 5.327, -2.205], [-4.614, -2.664, -0.312], [-6.152, 0.0, -0.312], [-3.076, 0.0, -0.312], [-4.614, 2.664, -0.312], [0.0, 0.0, -0.312], [-1.538, 2.664, -0.312], [-3.076, 5.327, -0.312], [-6.152, -3.552, 0.312], [-1.538, 4.44, 0.312], [-4.614, -0.888, 0.312], [-6.152, 1.776, 0.312], [-1.538, -0.888, 0.312], [-3.076, 1.776, 0.312], [-4.614, 4.44, 0.312], [-6.152, -3.552, 2.199], [-1.538, 4.44, 2.199], [-4.614, -0.888, 2.199], [-6.152, 1.776, 2.199], [-1.538, -0.888, 2.199], [-3.076, 1.776, 2.199], [-4.614, 4.44, 2.199], [-1.538, 0.888, 2.83], [-3.076, 3.552, 2.83], [-6.152, -1.776, 2.83], [-1.538, 6.215, 2.83], [-3.076, -1.776, 2.83], [-4.614, 0.888, 2.83], [-6.152, 3.552, 2.83], [-1.54, 0.887, 4.725], [-3.079, 3.551, 4.724], [-6.156, -1.774, 4.717], [-1.536, 6.216, 4.721], [-3.076, -1.78, 4.72], [-4.614, 0.885, 4.719], [-6.149, 3.555, 4.723], [-6.151, -3.547, 5.344], [-1.543, 4.44, 5.349], [-4.614, -0.894, 5.342], [-6.147, 1.78, 5.344], [-1.539, -0.895, 5.344], [-3.081, 1.775, 5.351], [-4.612, 4.44, 5.362], [-4.614, -0.898, 7.222], [-6.153, -3.546, 7.224], [-1.541, -0.899, 7.224], [-6.145, 1.783, 7.23], [-1.544, 4.436, 7.237], [-3.084, 1.772, 7.238], [-4.609, 4.444, 7.264], [-6.148, -0.004, 7.825], [-0.016, 0.008, 7.835], [-3.075, -0.01, 7.855], [-1.543, 2.648, 7.868], [-4.605, 2.671, 7.893], [-4.621, -2.669, 7.89], [-3.068, 5.331, 7.905], [-6.143, -0.016, 9.689], [-0.028, 0.022, 9.698], [-3.067, -0.031, 9.725], [-1.552, 2.614, 9.754], [-4.632, -2.674, 9.803], [-4.589, 2.662, 9.811], [-3.067, 5.321, 9.812], [-6.219, 1.797, 10.23], [-1.48, 4.358, 10.348], [-4.587, -0.878, 10.378], [-1.524, -0.81, 10.474], [-3.06, 1.693, 10.503], [-6.179, -3.578, 10.513], [-4.632, 4.465, 10.481], [-6.132, 0.224, 11.801], [-2.775, 5.394, 11.852], [-5.178, 2.766, 11.917], [-1.424, 1.024, 12.336], [-4.539, -1.553, 12.554], [-3.864, 0.834, 12.612], [-0.926, 3.522, 12.628], [-7.474, 1.827, 13.116], [-4.513, 4.582, 13.312], [-5.39, -3.74, 13.304], [-2.305, -0.988, 13.419], [-2.774, 2.563, 13.917], [-5.816, -0.123, 14.127], [-2.206, 5.032, 14.188], [-5.291, 2.36, 14.233], [-1.075, 0.66, 14.837], [-4.189, -2.006, 14.944], [-6.695, -2.25, 15.042], [-3.59, 0.438, 15.089], [-4.059, 4.059, 15.627], [-7.18, 1.449, 15.584], [-5.028, -4.147, 15.835], [-1.954, -1.474, 15.847], [-5.447, -0.546, 16.536], [-2.399, 2.148, 16.432], [-4.916, 1.936, 16.637], [-1.829, 4.61, 16.603], [-3.782, -2.483, 17.346], [-0.709, 0.195, 17.306], [-6.325, -2.663, 17.436], [-3.226, 0.002, 17.481], [-3.667, 3.603, 18.086], [-6.748, 0.954, 18.077], [-6.157, 3.37, 18.32], [-3.098, 6.053, 18.32], [-2.013, 1.695, 18.88], [-5.075, -0.984, 18.919], [-4.509, 1.46, 19.086], [-1.45, 4.15, 19.025], [-3.399, -2.92, 19.786], [-0.331, -0.257, 19.75], [-2.85, -0.44, 19.929], [-5.93, -3.119, 19.848], [-3.305, 3.158, 20.535], [-6.364, 0.502, 20.52], [-5.774, 2.921, 20.734], [-2.741, 5.629, 20.761], [-1.6, 1.241, 21.378], [-4.706, -1.44, 21.386], [-4.09, 0.973, 21.593], [-1.109, 3.748, 21.381], [-1.506, 7.256, 22.185], [-4.527, 4.658, 22.257]]}}, {"contact_face": "(010)", "contact_strains_percent": [4.3, -4.8], "area_angstrom2": 73.7, "formula": "C81Mo24Ni79Si90", "electron_barrier_eV": 1.52, "hole_barrier_eV": 1.62, "interface_energy_J_per_m2": 1.61, "rough_electron_barrier_at_the_opposite_face_eV": 1.63, "k_mesh": [4, 4, 1], "largest_force_eV_per_angstrom": 0.107, "relaxation_settled": true, "thickest_mixed_layer_angstrom": 0.6, "contact_atoms": 103, "contact_atoms_over_3.6_angstrom_from_the_semiconductors": 69, "structure_from_the_learned_potential": {"lattice_angstrom": [[9.227, 0.0, 0.0], [-4.614, 7.991, 0.0], [2.657, -1.79, 40.643]], "species": ["Ni", "Ni", "Ni", "Ni", "Ni", "Ni", "Ni", "Ni", "Mo", "Ni", "Ni", "Ni", "Ni", "Mo", "Mo", "Mo", "Ni", "Ni", "Ni", "Ni", "Ni", "Ni", "Ni", "Si", "Si", "Si", "Si", "Si", "Ni", "Si", "Si", "Si", "C", "C", "C", "C", "C", "C", "C", "C", "C", "Si", "Si", "Si", "Si", "Si", "Si", "Si", "Si", "Si", "C", "C", "C", "C", "C", "C", "C", "C", "C", "Si", "Si", "Si", "Si", "Si", "Si", "Si", "Si", "Si", "C", "C", "C", "C", "C", "C", "C", "C", "C", "Si", "Si", "Si", "Si", "Si", "Si", "Si", "Si", "Si", "C", "C", "C", "C", "C", "C", "C", "C", "C", "Si", "Si", "Si", "Si", "Si", "Si", "Si", "Si", "Si", "C", "C", "C", "C", "C", "C", "C", "C", "C", "Si", "Si", "Si", "Si", "Si", "Si", "Si", "Si", "Si", "C", "C", "C", "C", "C", "C", "C", "C", "C", "Si", "Si", "Si", "Si", "Si", "Si", "Si", "Si", "Si", "C", "C", "C", "C", "C", "C", "C", "C", "C", "Si", "Si", "Si", "Si", "Si", "Si", "Si", "Si", "Si", "C", "C", "C", "C", "C", "C", "C", "C", "C", "Si", "Si", "Si", "Si", "Si", "Si", "Si", "Si", "Si", "C", "C", "C", "C", "C", "C", "C", "C", "C", "Si", "Si", "Si", "Si", "Si", "Si", "Si", "Si", "Si", "Ni", "Ni", "Ni", "Ni", "Ni", "Ni", "Ni", "Si", "Ni", "Mo", "Ni", "Ni", "Ni", "Mo", "Mo", "Mo", "Ni", "Ni", "Ni", "Ni", "Ni", "Ni", "Ni", "Ni", "Mo", "Mo", "Mo", "Mo", "Ni", "Ni", "Ni", "Ni", "Ni", "Ni", "Ni", "Ni", "Ni", "Ni", "Ni", "Ni", "Ni", "Ni", "Ni", "Ni", "Mo", "Mo", "Mo", "Mo", "Ni", "Ni", "Ni", "Ni", "Ni", "Ni", "Ni", "Ni", "Mo", "Mo", "Mo", "Mo", "Ni", "Ni", "Ni", "Ni", "Ni", "Ni", "Ni", "Ni", "Ni", "Ni", "Ni", "Ni", "Ni", "Ni", "Ni", "Ni", "Mo", "Mo", "Mo", "Mo"], "cartesian_positions_angstrom": [[6.45, 3.553, -15.992], [2.907, 1.504, -15.998], [4.089, 7.537, -15.98], [0.641, 5.54, -15.969], [4.008, 3.687, -15.968], [-1.77, 5.761, -15.906], [0.494, 1.739, -15.915], [1.655, 7.768, -15.825], [2.873, 5.663, -14.912], [-0.653, 7.66, -14.775], [7.525, 1.726, -14.784], [1.85, 3.418, -14.734], [5.322, 5.424, -14.726], [5.105, 1.8, -14.724], [-3.098, 7.684, -14.433], [-0.5, 3.849, -14.405], [3.113, 7.712, -13.607], [0.977, 6.465, -13.608], [6.353, 3.622, -13.499], [2.901, 1.625, -13.502], [-1.571, 5.856, -13.465], [0.319, 1.611, -13.462], [3.844, 3.963, -13.393], [7.574, 2.146, -12.323], [-1.072, 7.826, -12.318], [5.797, 5.481, -12.315], [1.586, 3.036, -12.311], [2.841, 5.7, -12.298], [5.893, 0.414, -12.27], [-4.477, 7.745, -12.191], [0.119, 5.083, -12.185], [4.797, 2.35, -12.179], [7.693, 2.606, -10.434], [-1.511, 7.948, -10.426], [6.104, 5.316, -10.424], [1.572, 2.703, -10.408], [3.027, 5.394, -10.4], [-4.578, 7.989, -10.343], [-0.017, 5.293, -10.338], [6.136, 0.018, -10.346], [4.62, 2.659, -10.34], [-1.577, 4.397, -9.826], [0.027, 1.788, -9.798], [3.08, 1.751, -9.798], [4.568, 4.452, -9.795], [-3.049, 7.081, -9.768], [0.026, 7.095, -9.755], [3.055, 7.152, -9.754], [1.54, 4.453, -9.727], [6.155, 1.75, -9.724], [-1.555, 4.424, -7.912], [3.074, 1.762, -7.897], [0.01, 1.78, -7.896], [4.594, 4.444, -7.895], [-3.064, 7.094, -7.881], [-0.0, 7.09, -7.864], [3.078, 7.115, -7.862], [1.541, 4.443, -7.856], [6.154, 1.782, -7.846], [-0.008, 3.55, -7.254], [1.541, 0.883, -7.251], [-1.535, 6.199, -7.25], [4.613, 6.217, -7.25], [6.139, 3.556, -7.248], [4.614, 0.88, -7.242], [3.074, 3.54, -7.246], [7.696, 0.897, -7.236], [1.543, 6.221, -7.23], [1.541, 6.216, -5.341], [4.612, 0.886, -5.347], [3.077, 3.547, -5.352], [4.615, 6.215, -5.353], [7.694, 0.891, -5.344], [6.147, 3.556, -5.351], [-1.537, 6.208, -5.352], [1.538, 0.886, -5.354], [-0.003, 3.552, -5.356], [3.079, 7.104, -4.723], [6.151, 1.777, -4.727], [4.612, 4.44, -4.724], [-3.075, 7.1, -4.728], [0.002, 1.777, -4.725], [-1.54, 4.437, -4.724], [-0.001, 7.101, -4.724], [3.076, 1.773, -4.724], [1.538, 4.438, -4.727], [3.076, 7.103, -2.836], [6.152, 1.776, -2.836], [4.614, 4.44, -2.836], [-3.076, 7.103, -2.836], [0.0, 1.776, -2.836], [-1.538, 4.44, -2.836], [0.0, 7.103, -2.836], [3.076, 1.776, -2.836], [1.538, 4.44, -2.836], [0.0, 0.0, -2.205], [7.69, 2.664, -2.205], [6.152, 5.327, -2.205], [-1.538, 7.991, -2.205], [1.538, 2.664, -2.205], [0.0, 5.327, -2.205], [1.538, 7.991, -2.205], [4.614, 2.664, -2.205], [3.076, 5.327, -2.205], [0.0, 0.0, -0.312], [7.69, 2.664, -0.312], [6.152, 5.327, -0.312], [-1.538, 7.991, -0.312], [1.538, 2.664, -0.312], [0.0, 5.327, -0.312], [1.538, 7.991, -0.312], [4.614, 2.664, -0.312], [3.076, 5.327, -0.312], [3.076, 7.103, 0.312], [6.152, 1.776, 0.312], [4.614, 4.44, 0.312], [-3.076, 7.103, 0.312], [0.0, 1.776, 0.312], [-1.538, 4.44, 0.312], [0.0, 7.103, 0.312], [3.076, 1.776, 0.312], [1.538, 4.44, 0.312], [3.076, 7.103, 2.199], [6.152, 1.776, 2.199], [4.614, 4.44, 2.199], [-3.076, 7.103, 2.199], [0.0, 1.776, 2.199], [-1.538, 4.44, 2.199], [0.0, 7.103, 2.199], [3.076, 1.776, 2.199], [1.538, 4.44, 2.199], [1.538, 6.215, 2.83], [4.614, 0.888, 2.83], [3.076, 3.552, 2.83], [4.614, 6.215, 2.83], [7.69, 0.888, 2.83], [6.152, 3.552, 2.83], [-1.538, 6.215, 2.83], [1.538, 0.888, 2.83], [0.0, 3.552, 2.83], [1.535, 6.22, 4.726], [4.616, 0.887, 4.725], [3.081, 3.555, 4.728], [4.617, 6.22, 4.732], [7.688, 0.889, 4.721], [6.152, 3.55, 4.729], [-1.538, 6.22, 4.732], [1.539, 0.886, 4.729], [-0.004, 3.553, 4.723], [3.074, 7.108, 5.343], [6.151, 1.771, 5.352], [4.622, 4.445, 5.355], [-3.073, 7.103, 5.368], [-0.002, 1.774, 5.342], [-1.542, 4.444, 5.35], [-0.002, 7.107, 5.359], [3.08, 1.774, 5.344], [1.535, 4.441, 5.338], [1.532, 4.438, 7.215], [-0.003, 1.773, 7.224], [3.086, 1.775, 7.23], [3.072, 7.109, 7.229], [-1.545, 4.448, 7.24], [4.63, 4.45, 7.251], [6.15, 1.764, 7.251], [-0.006, 7.109, 7.262], [-3.07, 7.105, 7.277], [1.543, 2.658, 7.837], [3.071, 5.33, 7.835], [-1.536, 2.673, 7.847], [-0.003, 5.32, 7.866], [4.612, 2.674, 7.864], [4.604, 7.992, 7.872], [1.541, 7.972, 7.886], [3.074, 0.02, 7.9], [-3.062, 5.331, 7.926], [3.052, 5.326, 9.693], [1.542, 2.644, 9.704], [-1.539, 2.674, 9.724], [-0.005, 5.301, 9.757], [4.623, 2.682, 9.763], [4.584, 7.998, 9.771], [3.057, 0.032, 9.822], [1.544, 7.946, 9.823], [-3.075, 5.324, 9.878], [6.143, 1.771, 10.3], [0.001, 1.795, 10.364], [1.559, 4.407, 10.364], [-0.051, 7.04, 10.403], [4.55, 4.465, 10.451], [-3.124, 7.155, 10.452], [3.08, 1.877, 10.476], [3.116, 7.035, 10.481], [-1.477, 4.398, 10.505], [3.136, 0.108, 12.005], [1.176, 7.902, 12.061], [-2.597, 5.654, 12.094], [3.296, 3.67, 12.276], [4.194, 5.949, 12.339], [0.908, 3.931, 12.433], [-0.171, 1.81, 12.52], [6.822, 1.929, 12.578], [-0.362, 6.208, 13.142], [-3.636, 7.716, 13.365], [5.445, 3.964, 13.386], [1.996, 1.98, 13.438], [3.184, 7.937, 13.443], [4.419, 1.748, 13.44], [2.062, 5.709, 13.464], [-1.249, 3.925, 13.494], [-2.503, 5.768, 14.58], [0.998, 7.743, 14.604], [-1.461, 7.973, 14.632], [3.311, 3.721, 14.71], [4.301, 5.954, 14.758], [6.649, 1.976, 14.799], [-0.135, 1.684, 14.83], [0.901, 3.878, 14.846], [2.045, 1.92, 15.964], [-0.284, 5.941, 15.798], [5.494, 3.948, 15.909], [3.176, 7.924, 15.964], [-1.265, 3.674, 15.99], [-3.578, 7.65, 15.906], [2.169, 5.658, 15.947], [4.502, 1.656, 15.92], [0.864, 3.96, 17.242], [-1.43, 7.926, 17.136], [4.327, 5.95, 17.197], [6.631, 1.956, 17.218], [-0.154, 1.727, 17.27], [-2.445, 5.713, 17.159], [3.31, 3.72, 17.218], [0.994, 7.701, 17.175], [1.99, 2.011, 18.476], [-0.315, 5.996, 18.402], [5.45, 4.01, 18.422], [7.751, 0.01, 18.457], [-1.313, 3.735, 18.478], [-3.612, 7.73, 18.42], [2.142, 5.73, 18.458], [4.448, 1.729, 18.435], [-0.146, 1.713, 19.71], [-2.455, 5.728, 19.651], [3.308, 3.718, 19.683], [0.992, 7.71, 19.665], [0.87, 3.945, 19.742], [-1.439, 7.945, 19.7], [4.33, 5.953, 19.705], [6.632, 1.945, 19.717], [2.03, 1.938, 20.993], [-0.278, 5.935, 20.95], [5.49, 3.94, 20.906], [3.178, 7.934, 20.95], [-1.27, 3.659, 20.962], [-3.577, 7.659, 20.929], [2.188, 5.658, 20.947], [4.491, 1.662, 20.939], [0.866, 3.957, 22.211], [-1.44, 7.943, 22.19], [4.324, 5.962, 22.182], [6.626, 1.959, 22.175], [-0.15, 1.73, 22.213], [-2.452, 5.726, 22.184], [3.299, 3.723, 22.199], [0.991, 7.71, 22.196], [2.006, 2.004, 23.521], [-0.32, 5.985, 23.499], [5.426, 4.049, 23.368], [7.748, 0.022, 23.435], [-1.309, 3.747, 23.462], [-3.63, 7.731, 23.435], [2.15, 5.74, 23.446], [4.438, 1.734, 23.449]]}, "structure_relaxed_in_r2scan": {"lattice_angstrom": [[9.227, 0.0, 0.0], [-4.614, 7.991, 0.0], [2.639, -1.799, 40.641]], "species": ["Ni", "Ni", "Ni", "Ni", "Ni", "Ni", "Ni", "Ni", "Mo", "Ni", "Ni", "Ni", "Ni", "Mo", "Mo", "Mo", "Ni", "Ni", "Ni", "Ni", "Ni", "Ni", "Ni", "Si", "Si", "Si", "Si", "Si", "Ni", "Si", "Si", "Si", "C", "C", "C", "C", "C", "C", "C", "C", "C", "Si", "Si", "Si", "Si", "Si", "Si", "Si", "Si", "Si", "C", "C", "C", "C", "C", "C", "C", "C", "C", "Si", "Si", "Si", "Si", "Si", "Si", "Si", "Si", "Si", "C", "C", "C", "C", "C", "C", "C", "C", "C", "Si", "Si", "Si", "Si", "Si", "Si", "Si", "Si", "Si", "C", "C", "C", "C", "C", "C", "C", "C", "C", "Si", "Si", "Si", "Si", "Si", "Si", "Si", "Si", "Si", "C", "C", "C", "C", "C", "C", "C", "C", "C", "Si", "Si", "Si", "Si", "Si", "Si", "Si", "Si", "Si", "C", "C", "C", "C", "C", "C", "C", "C", "C", "Si", "Si", "Si", "Si", "Si", "Si", "Si", "Si", "Si", "C", "C", "C", "C", "C", "C", "C", "C", "C", "Si", "Si", "Si", "Si", "Si", "Si", "Si", "Si", "Si", "C", "C", "C", "C", "C", "C", "C", "C", "C", "Si", "Si", "Si", "Si", "Si", "Si", "Si", "Si", "Si", "C", "C", "C", "C", "C", "C", "C", "C", "C", "Si", "Si", "Si", "Si", "Si", "Si", "Si", "Si", "Si", "Ni", "Ni", "Ni", "Ni", "Ni", "Ni", "Ni", "Si", "Ni", "Mo", "Ni", "Ni", "Ni", "Mo", "Mo", "Mo", "Ni", "Ni", "Ni", "Ni", "Ni", "Ni", "Ni", "Ni", "Mo", "Mo", "Mo", "Mo", "Ni", "Ni", "Ni", "Ni", "Ni", "Ni", "Ni", "Ni", "Ni", "Ni", "Ni", "Ni", "Ni", "Ni", "Ni", "Ni", "Mo", "Mo", "Mo", "Mo", "Ni", "Ni", "Ni", "Ni", "Ni", "Ni", "Ni", "Ni", "Mo", "Mo", "Mo", "Mo", "Ni", "Ni", "Ni", "Ni", "Ni", "Ni", "Ni", "Ni", "Ni", "Ni", "Ni", "Ni", "Ni", "Ni", "Ni", "Ni", "Mo", "Mo", "Mo", "Mo"], "cartesian_positions_angstrom": [[6.461, 3.533, -15.999], [2.89, 1.519, -16.012], [4.126, 7.537, -15.94], [0.664, 5.532, -15.957], [4.004, 3.701, -15.947], [-1.766, 5.761, -15.936], [0.488, 1.751, -15.916], [1.646, 7.779, -15.882], [2.892, 5.706, -14.881], [-0.728, 7.647, -14.811], [7.522, 1.691, -14.78], [1.838, 3.434, -14.75], [5.342, 5.374, -14.738], [5.096, 1.75, -14.711], [-3.143, 7.601, -14.244], [-0.554, 3.838, -14.531], [3.124, 7.726, -13.571], [0.943, 6.52, -13.626], [6.371, 3.6, -13.515], [2.853, 1.622, -13.521], [-1.503, 5.818, -13.454], [0.344, 1.735, -13.451], [3.85, 3.936, -13.387], [7.544, 2.133, -12.3], [-1.053, 7.857, -12.308], [5.845, 5.457, -12.352], [1.673, 3.091, -12.252], [2.691, 5.56, -12.282], [5.912, 0.389, -12.24], [-4.478, 7.908, -12.167], [0.204, 5.056, -12.184], [4.803, 2.309, -12.187], [7.693, 2.614, -10.429], [-1.504, 7.953, -10.42], [6.091, 5.335, -10.453], [1.586, 2.704, -10.38], [3.026, 5.4, -10.395], [-4.574, 7.992, -10.338], [-0.016, 5.291, -10.344], [6.138, 0.017, -10.311], [4.627, 2.66, -10.353], [-1.576, 4.405, -9.837], [0.029, 1.801, -9.786], [3.096, 1.752, -9.783], [4.566, 4.455, -9.808], [-3.042, 7.088, -9.767], [0.024, 7.093, -9.749], [3.056, 7.148, -9.747], [1.538, 4.459, -9.706], [6.157, 1.754, -9.722], [-1.56, 4.429, -7.916], [3.08, 1.764, -7.885], [0.011, 1.783, -7.889], [4.597, 4.447, -7.902], [-3.064, 7.094, -7.881], [-0.0, 7.088, -7.856], [3.082, 7.116, -7.858], [1.541, 4.446, -7.842], [6.155, 1.785, -7.841], [-0.011, 3.555, -7.253], [1.544, 0.885, -7.251], [-1.536, 6.2, -7.249], [4.614, 6.216, -7.25], [6.139, 3.558, -7.25], [4.618, 0.88, -7.239], [3.078, 3.544, -7.245], [7.697, 0.899, -7.236], [1.544, 6.224, -7.226], [1.542, 6.218, -5.338], [4.614, 0.885, -5.345], [3.078, 3.548, -5.35], [4.616, 6.214, -5.352], [7.694, 0.892, -5.343], [6.148, 3.557, -5.352], [-1.538, 6.209, -5.351], [1.539, 0.886, -5.354], [-0.006, 3.553, -5.354], [3.08, 7.105, -4.723], [6.151, 1.778, -4.727], [4.613, 4.44, -4.724], [-3.075, 7.101, -4.727], [0.002, 1.777, -4.725], [-1.542, 4.439, -4.724], [-0.001, 7.101, -4.724], [3.077, 1.773, -4.725], [1.538, 4.439, -4.727], [3.076, 7.103, -2.836], [6.152, 1.776, -2.836], [4.614, 4.44, -2.836], [-3.076, 7.103, -2.836], [0.0, 1.776, -2.836], [-1.538, 4.44, -2.836], [0.0, 7.103, -2.836], [3.076, 1.776, -2.836], [1.538, 4.44, -2.836], [0.0, 0.0, -2.205], [7.69, 2.664, -2.205], [6.152, 5.327, -2.205], [-1.538, 7.991, -2.205], [1.538, 2.664, -2.205], [0.0, 5.327, -2.205], [1.538, 7.991, -2.205], [4.614, 2.664, -2.205], [3.076, 5.327, -2.205], [0.0, 0.0, -0.312], [7.69, 2.664, -0.312], [6.152, 5.327, -0.312], [-1.538, 7.991, -0.312], [1.538, 2.664, -0.312], [0.0, 5.327, -0.312], [1.538, 7.991, -0.312], [4.614, 2.664, -0.312], [3.076, 5.327, -0.312], [3.076, 7.103, 0.312], [6.152, 1.776, 0.312], [4.614, 4.44, 0.312], [-3.076, 7.103, 0.312], [0.0, 1.776, 0.312], [-1.538, 4.44, 0.312], [0.0, 7.103, 0.312], [3.076, 1.776, 0.312], [1.538, 4.44, 0.312], [3.076, 7.103, 2.199], [6.152, 1.776, 2.199], [4.614, 4.44, 2.199], [-3.076, 7.103, 2.199], [0.0, 1.776, 2.199], [-1.538, 4.44, 2.199], [0.0, 7.103, 2.199], [3.076, 1.776, 2.199], [1.538, 4.44, 2.199], [1.538, 6.215, 2.83], [4.614, 0.888, 2.83], [3.076, 3.552, 2.83], [4.614, 6.215, 2.83], [7.69, 0.888, 2.83], [6.152, 3.552, 2.83], [-1.538, 6.215, 2.83], [1.538, 0.888, 2.83], [0.0, 3.552, 2.83], [1.538, 6.218, 4.724], [4.617, 0.887, 4.723], [3.082, 3.554, 4.726], [4.619, 6.218, 4.729], [7.69, 0.889, 4.718], [6.155, 3.549, 4.727], [-1.536, 6.219, 4.729], [1.541, 0.886, 4.728], [-0.002, 3.553, 4.72], [3.077, 7.109, 5.342], [6.153, 1.77, 5.35], [4.624, 4.443, 5.354], [-3.071, 7.103, 5.363], [-0.0, 1.776, 5.341], [-1.539, 4.444, 5.349], [0.001, 7.108, 5.356], [3.082, 1.775, 5.344], [1.536, 4.44, 5.339], [1.534, 4.438, 7.215], [-0.001, 1.777, 7.222], [3.088, 1.778, 7.229], [3.081, 7.11, 7.225], [-1.54, 4.45, 7.238], [4.631, 4.449, 7.246], [6.153, 1.767, 7.247], [0.0, 7.111, 7.26], [-3.067, 7.106, 7.27], [1.546, 2.66, 7.842], [3.074, 5.331, 7.832], [-1.534, 2.676, 7.848], [0.002, 5.323, 7.868], [4.615, 2.674, 7.866], [4.612, 7.998, 7.872], [1.551, 7.974, 7.879], [3.077, 0.021, 7.895], [-3.061, 5.332, 7.919], [3.057, 5.33, 9.684], [1.547, 2.652, 9.707], [-1.539, 2.683, 9.728], [0.006, 5.313, 9.759], [4.626, 2.68, 9.762], [4.6, 8.009, 9.767], [3.066, 0.031, 9.809], [1.564, 7.954, 9.82], [-3.075, 5.325, 9.865], [6.148, 1.78, 10.294], [0.007, 1.807, 10.376], [1.572, 4.414, 10.386], [-0.033, 7.059, 10.381], [4.548, 4.464, 10.462], [-3.119, 7.151, 10.451], [3.08, 1.877, 10.478], [3.139, 7.035, 10.472], [-1.474, 4.416, 10.497], [3.121, 0.101, 11.997], [1.142, 7.968, 12.088], [-2.614, 5.631, 12.102], [3.266, 3.678, 12.294], [4.163, 5.977, 12.327], [0.888, 3.971, 12.449], [-0.217, 1.824, 12.536], [6.789, 1.972, 12.579], [-0.358, 6.207, 13.159], [-3.646, 7.719, 13.392], [5.425, 3.929, 13.4], [1.976, 1.971, 13.45], [3.163, 7.952, 13.451], [4.377, 1.722, 13.477], [2.046, 5.73, 13.505], [-1.254, 3.944, 13.527], [-2.525, 5.757, 14.602], [0.982, 7.739, 14.657], [-1.478, 7.947, 14.656], [3.307, 3.7, 14.74], [4.284, 5.951, 14.76], [6.638, 1.971, 14.801], [-0.142, 1.673, 14.843], [0.9, 3.865, 14.87], [2.045, 1.89, 15.972], [-0.294, 5.919, 15.798], [5.476, 3.946, 15.915], [3.168, 7.906, 15.96], [-1.282, 3.666, 16.016], [-3.592, 7.64, 15.941], [2.152, 5.639, 15.981], [4.493, 1.661, 15.956], [0.857, 3.942, 17.263], [-1.434, 7.916, 17.172], [4.317, 5.936, 17.218], [6.627, 1.944, 17.242], [-0.155, 1.704, 17.27], [-2.447, 5.693, 17.16], [3.306, 3.696, 17.229], [0.994, 7.679, 17.176], [1.988, 1.996, 18.481], [-0.319, 5.98, 18.421], [5.45, 3.996, 18.44], [7.751, -0.008, 18.466], [-1.322, 3.732, 18.489], [-3.62, 7.723, 18.431], [2.133, 5.725, 18.467], [4.445, 1.729, 18.452], [-0.15, 1.7, 19.713], [-2.456, 5.713, 19.671], [3.303, 3.704, 19.697], [0.992, 7.695, 19.671], [0.861, 3.94, 19.731], [-1.444, 7.936, 19.695], [4.323, 5.944, 19.705], [6.632, 1.934, 19.72], [2.03, 1.922, 20.981], [-0.289, 5.921, 20.969], [5.488, 3.928, 20.91], [3.176, 7.913, 20.957], [-1.281, 3.654, 20.952], [-3.585, 7.646, 20.931], [2.18, 5.653, 20.94], [4.484, 1.665, 20.934], [0.851, 3.948, 22.201], [-1.445, 7.948, 22.194], [4.314, 5.961, 22.201], [6.617, 1.959, 22.178], [-0.157, 1.709, 22.185], [-2.463, 5.722, 22.178], [3.298, 3.719, 22.183], [0.989, 7.703, 22.167], [1.988, 2.01, 23.482], [-0.325, 5.965, 23.494], [5.443, 4.021, 23.376], [7.724, 0.031, 23.437], [-1.316, 3.726, 23.464], [-3.634, 7.736, 23.435], [2.128, 5.746, 23.426], [4.44, 1.736, 23.459]]}}], "notes_on_the_results": {"notes": ["the chemical potentials given are in the middle of the range that the two crystals allow; the search could add or remove atoms at those, as if from a reservoir, and the interface energy includes what that gained; had the two crystals been their only source, with pure elements left over, the same cells would give about 2.0 J/m², or less if those elements reacted in turn"]}, "run_times": ["structure search with the learned potential PET-MAD, 2 runs (188 to 274 atoms): 1,199 to 1,563 s each on 16 vCPUs (AMD EPYC).", "r²SCAN relaxation in our DFT code, 2 runs (188 to 274 atoms): 219 to 561 s each on 16 vCPUs (AMD EPYC).", "r²SCAN single point in our DFT code (188 atoms): 1,754 s on 16 vCPUs (AMD EPYC).", "r²SCAN single point in our DFT code (274 atoms): 221 s on 60 vCPUs (AMD EPYC)."]}